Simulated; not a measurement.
{"material": "amorphous SiO₂/largely crystalline HfO₂ with an oxide layer of 50% Sm and 50% Sr", "family": "dipole layers between amorphous silica and largely crystalline hafnia", "design": {"dopant": "Sm", "codopant": "Sr", "share": 50}, "added_cations_1e14_per_cm2": {"Sm": 3.63, "Sr": 3.63}, "method": "Learned potentials made this structure. NEP89 quenched the two films, and PET-MAD relaxed them, and then, with every mass set to 25 u, melted the middle of the stack at 5000 K, held it at 3200 K for 4.5 ps, cooled it to 1400 K in 9 ps and then to 100 K, and relaxed it. r²SCAN in our DFT code at 500 eV (PAW, Γ point, dipole correction) then relaxed it for up to 12 steps, towards 0.12 eV/Å. Atoms tagged 0 stayed where the potentials put them, and those tagged 2 moved as one body. The undoped stacks' and crystalline oxides' values were calculated beforehand in our DFT code, with the same PAW files. A threshold shift is the vacuum step of a blank, which is the same stack with a layer of HfO₂, less this stack's. The learned potential is poor for open 4f shells, so it melted Y in place of Sm, and only the DFT relaxation tells the two apart. There Sm is trivalent, with its 4f electrons held in the core, so their levels are left out of the gap.", "check_against_measurements": "This method missed its check: for six elements, differences between mean shifts were 0.32 V off, where 0.25 was allowed and predicting no change gives 0.44. That supports a large change's direction, and not its size. The other quantities are unchecked. No measured shift was compared for Sm. Measured with Sr alone, in other stacks: the most negative of five caps of unknown dose (Kirsch et al., Applied Physics Letters, 2008), whose shifts were 0.25 to 0.6 V in size (Sivasubramani et al., VLSI Symposium 2007).", "limits": "There is no silicon channel, gate metal or fixed charge, and the layer was put at the interface by hand. The potentials have no explicit long-range electrostatics. PET-MAD's energies favour large dipoles more than r²SCAN's do, so it probably exaggerates differences between layers. The slab's free faces can set its gap. The melt's height is fixed by an assumed volume for each oxide, which the added thickness mostly repeats.", "note": "This is one small glass. Its step scatters from glass to glass by 0.6 to 1.2 V, depending on the layer, so only the mean of many is a prediction. A state's shares are as our DFT code divides it among the atoms, and another division would give other shares.", "caution": "Some of these results are doubtful; see the notes after them.", "zero_of_the_shifts": "The blank only adds HfO₂ to HfO₂, which should shift nothing, yet its vacuum step lies 0.26 ± 0.05 V from that of the stack with no layer, for an unknown cause. So the zero of these shifts is unsure by about that much, and those from the blank were mostly more negative than the measured ones.", "threshold_shift_of_all_cells_V": {"mean": -0.923, "standard_error": 0.067, "cells": 128, "mean_from_the_stack_with_no_layer": -0.659}, "r2SCAN": {"vacuum_step_hafnia_less_silica_eV": -0.183, "slab_gap_eV": 4.063, "highest_filled_state_shares": {"Si": 0.0, "O": 0.94, "Hf": 0.04, "Sm": 0.0, "Sr": 0.01}, "lowest_empty_state_shares": {"Si": 0.2, "O": 0.67, "Hf": 0.01, "Sm": 0.05, "Sr": 0.08}, "threshold_shift_V": -1.683, "largest_force_left_eV_per_angstrom": 0.071, "dopants": {"Sm": {"effective_coordination_number": 5.27, "oxygen_bond_angstrom": 2.33, "share_of_its_oxygens_on_Si": 0.5, "share_of_its_oxygens_on_Hf": 0.5}, "Sr": {"effective_coordination_number": 4.58, "oxygen_bond_angstrom": 2.483, "share_of_its_oxygens_on_Si": 0.56, "share_of_its_oxygens_on_Hf": 0.44}}, "Si_O_Si_bridges": 41, "oxygens_on_one_Si": 14, "O_O_bonds": 0}, "structure_from_the_learned_potentials": {"cell_angstrom": [10.5, 10.5, 29.0], "elements": "Si O O O O Si O Si O O O O O O O O Si O O O O Si Si O Si Si Si Si O O O O O O O O O Si O O O Si Si O O O Si O Si Si Si Si O O Si O O O O O O O Si Si O O Si Si O Si O O O O O O O Hf O O O O O O Hf Hf Hf Hf Hf Hf Hf O O Hf Hf Hf Hf Hf Hf Hf Hf Hf Hf O O O O O Hf O O O Hf O O Hf O O O O O O O O O O O O O Hf O O Hf O O O O O Hf O O O O O Sm Sm Sr Sr Sr O O O Sm O O O O Sr O Sm O O", "tags": "000001100110010111111111100010001000000110111110011101001001010011111110221112121112121112222121111112212212211121221112221222122211222211122112111111111111111111", "positions_angstrom": [[9.438, 1.567, 7.26], [3.667, 6.087, 7.42], [10.252, 8.343, 5.64], [7.912, 2.169, 7.413], [0.241, 3.894, 8.541], [1.166, 7.092, 11.051], [0.141, 3.386, 12.892], [0.986, 3.529, 7.168], [6.335, 0.138, 7.174], [6.642, 5.526, 11.422], [4.343, 10.017, 10.669], [3.45, 8.221, 8.943], [4.907, 9.695, 5.283], [1.899, 2.458, 10.106], [9.073, 8.654, 8.139], [2.302, 2.01, 12.64], [10.164, 4.871, 12.434], [5.917, 1.466, 9.136], [1.314, 6.01, 9.846], [6.432, 0.65, 11.673], [2.454, 8.014, 11.354], [6.33, 6.845, 10.632], [0.671, 1.826, 12.757], [0.794, 6.157, 12.391], [10.461, 5.147, 9.494], [6.342, 1.71, 7.53], [2.511, 9.424, 8.353], [1.383, 8.343, 5.843], [9.476, 2.385, 16.46], [2.467, 2.821, 7.29], [5.47, 8.047, 7.223], [5.261, 2.635, 6.714], [9.035, 5.495, 13.371], [9.355, 0.16, 6.479], [1.267, 4.969, 6.494], [10.402, 2.577, 6.404], [9.43, 6.233, 8.88], [3.481, 10.419, 5.694], [10.253, 1.352, 8.654], [1.736, 10.352, 9.443], [5.494, 6.509, 9.276], [2.72, 5.62, 6.173], [6.476, 1.259, 13.224], [9.776, 4.657, 10.875], [4.338, 2.109, 10.96], [5.252, 7.717, 11.55], [2.952, 2.827, 11.34], [7.583, 8.795, 5.894], [6.082, 9.27, 6.359], [5.265, 0.89, 10.525], [3.947, 8.737, 11.669], [9.101, 7.696, 9.45], [2.229, 6.995, 5.409], [0.142, 1.089, 11.301], [9.071, 9.065, 6.55], [2.196, 9.582, 5.124], [3.947, 6.286, 17.988], [1.453, 8.596, 7.449], [3.56, 4.339, 5.506], [7.674, 7.77, 10.242], [3.37, 10.364, 7.335], [10.302, 8.015, 10.615], [4.518, 7.212, 8.232], [3.714, 2.834, 6.193], [5.976, 0.203, 14.414], [3.3, 4.318, 11.746], [0.39, 3.26, 16.459], [8.122, 6.529, 14.261], [5.606, 2.596, 13.357], [0.885, 1.206, 9.825], [8.033, 1.371, 13.609], [3.457, 1.497, 5.264], [0.344, 9.949, 21.849], [3.848, 2.175, 22.057], [0.2, 8.626, 18.131], [7.274, 8.789, 18.193], [2.158, 0.788, 20.038], [7.347, 0.703, 23.438], [5.512, 3.6, 20.159], [7.342, 9.948, 21.851], [5.472, 7.606, 16.246], [5.553, 6.146, 19.977], [0.603, 4.52, 15.569], [5.594, 7.109, 23.869], [7.358, 5.094, 19.654], [3.846, 0.701, 23.437], [9.111, 2.227, 18.669], [7.402, 10.123, 19.763], [2.27, 7.675, 18.181], [2.095, 8.54, 22.334], [9.095, 3.293, 22.353], [9.093, 4.667, 23.823], [2.096, 1.853, 23.873], [8.89, 8.041, 17.28], [5.595, 8.539, 22.333], [0.291, 9.994, 19.769], [2.18, 2.194, 18.599], [5.642, 2.338, 18.456], [5.562, 7.602, 18.432], [3.856, 4.959, 19.667], [3.901, 10.237, 19.748], [7.344, 5.959, 23.448], [3.844, 5.96, 23.448], [5.665, 0.828, 19.886], [9.094, 7.108, 23.869], [5.593, 9.914, 23.8], [5.611, 8.821, 20.19], [2.093, 4.667, 23.822], [5.596, 3.291, 22.354], [3.882, 8.898, 18.235], [4.093, 4.798, 14.749], [3.85, 1.122, 18.118], [0.344, 5.959, 23.447], [1.894, 6.042, 19.412], [3.843, 4.699, 21.868], [0.346, 0.703, 23.437], [9.08, 0.823, 20.084], [3.904, 3.629, 18.14], [0.364, 3.637, 18.147], [0.344, 4.701, 21.867], [5.594, 4.668, 23.822], [7.345, 4.701, 21.867], [2.045, 8.763, 20.103], [0.345, 2.178, 22.058], [9.098, 9.912, 23.802], [2.094, 7.109, 23.867], [1.883, 7.875, 16.291], [3.845, 7.423, 22.052], [0.344, 7.422, 22.05], [9.095, 8.538, 22.334], [9.194, 6.036, 19.359], [9.216, 3.547, 20.254], [2.097, 3.292, 22.354], [9.096, 1.851, 23.875], [7.344, 7.422, 22.051], [7.347, 2.177, 22.059], [0.377, 0.979, 18.32], [7.44, 3.513, 18.447], [0.265, 4.948, 19.794], [5.598, 1.852, 23.876], [2.096, 9.914, 23.802], [2.127, 3.561, 20.178], [9.076, 8.848, 20.246], [3.84, 9.948, 21.849], [5.246, 4.637, 12.82], [5.541, 5.325, 16.279], [3.878, 2.318, 15.188], [2.022, 6.125, 14.726], [9.062, 9.905, 12.578], [6.943, 6.122, 17.903], [8.891, 9.649, 16.143], [5.937, 2.577, 16.424], [7.692, 1.145, 15.866], [1.704, 2.242, 16.459], [3.907, 9.002, 13.242], [8.828, 6.808, 15.704], [0.291, 0.749, 13.854], [0.77, 10.273, 16.08], [6.642, 5.82, 14.396], [5.731, 8.491, 14.358], [7.818, 7.985, 13.565], [7.491, 1.011, 18.096]]}, "structure_after_r2SCAN": {"cell_angstrom": [10.5, 10.5, 29.0], "elements": "Si O O O O Si O Si O O O O O O O O Si O O O O Si Si O Si Si Si Si O O O O O O O O O Si O O O Si Si O O O Si O Si Si Si Si O O Si O O O O O O O Si Si O O Si Si O Si O O O O O O O Hf O O O O O O Hf Hf Hf Hf Hf Hf Hf O O Hf Hf Hf Hf Hf Hf Hf Hf Hf Hf O O O O O Hf O O O Hf O O Hf O O O O O O O O O O O O O Hf O O Hf O O O O O Hf O O O O O Sm Sm Sr Sr Sr O O O Sm O O O O Sr O Sm O O", "tags": "000001100110010111111111100010001000000110111110011101001001010011111110221112121112121112222121111112212212211121221112221222122211222211122112111111111111111111", "positions_angstrom": [[9.438, 1.567, 7.26], [3.667, 6.087, 7.42], [10.252, 8.343, 5.64], [7.912, 2.169, 7.413], [0.241, 3.894, 8.541], [1.182, 7.103, 11.009], [0.176, 3.43, 12.905], [0.986, 3.529, 7.168], [6.335, 0.138, 7.174], [6.816, 5.643, 11.358], [4.332, 10.037, 10.567], [3.45, 8.221, 8.943], [4.907, 9.695, 5.283], [1.923, 2.476, 10.028], [9.073, 8.654, 8.139], [2.335, 2.084, 12.576], [10.222, 4.926, 12.471], [5.915, 1.497, 9.106], [1.326, 6.025, 9.802], [6.412, 0.652, 11.594], [2.466, 8.029, 11.293], [6.38, 6.932, 10.591], [0.71, 1.898, 12.719], [0.842, 6.21, 12.368], [10.468, 5.151, 9.501], [6.342, 1.71, 7.53], [2.511, 9.424, 8.353], [1.383, 8.343, 5.843], [9.499, 2.819, 16.272], [2.467, 2.821, 7.29], [5.47, 8.047, 7.223], [5.261, 2.635, 6.714], [9.079, 5.547, 13.383], [9.355, 0.16, 6.479], [1.267, 4.969, 6.494], [10.402, 2.577, 6.404], [9.43, 6.233, 8.88], [3.481, 10.419, 5.694], [10.253, 1.352, 8.654], [1.731, 10.351, 9.433], [5.498, 6.529, 9.279], [2.72, 5.62, 6.173], [6.532, 1.364, 13.085], [9.834, 4.684, 10.904], [4.333, 2.132, 10.898], [5.264, 7.763, 11.523], [2.963, 2.879, 11.258], [7.583, 8.795, 5.894], [6.082, 9.27, 6.359], [5.25, 0.91, 10.472], [3.936, 8.785, 11.591], [9.115, 7.704, 9.443], [2.229, 6.995, 5.409], [0.179, 1.149, 11.276], [9.071, 9.065, 6.55], [2.196, 9.582, 5.124], [3.972, 6.732, 17.866], [1.453, 8.596, 7.449], [3.56, 4.339, 5.506], [7.67, 7.884, 10.172], [3.37, 10.364, 7.335], [10.322, 8.029, 10.577], [4.518, 7.212, 8.232], [3.714, 2.834, 6.193], [6.051, 0.357, 14.306], [3.3, 4.385, 11.602], [0.42, 3.668, 16.235], [8.25, 6.688, 14.218], [5.65, 2.692, 13.22], [0.905, 1.225, 9.804], [8.101, 1.512, 13.381], [3.457, 1.497, 5.264], [0.374, 10.446, 21.645], [3.878, 2.672, 21.853], [0.259, 9.013, 18.036], [7.257, 9.344, 17.97], [2.172, 1.261, 19.823], [7.377, 1.199, 23.233], [5.554, 4.035, 19.987], [7.373, 10.445, 21.646], [5.491, 7.889, 16.131], [5.65, 6.563, 19.722], [0.649, 4.9, 15.306], [5.625, 7.606, 23.664], [7.481, 5.586, 19.46], [3.876, 1.198, 23.232], [9.14, 2.716, 18.466], [7.423, 10.605, 19.573], [2.307, 8.116, 18.052], [2.125, 9.037, 22.129], [9.126, 3.79, 22.149], [9.124, 5.164, 23.618], [2.126, 2.349, 23.669], [8.86, 8.237, 17.303], [5.626, 9.036, 22.129], [0.307, 10.455, 19.571], [2.196, 2.641, 18.39], [5.668, 2.762, 18.301], [5.599, 8.077, 18.228], [3.916, 5.407, 19.492], [3.909, 10.687, 19.549], [7.374, 6.456, 23.243], [3.875, 6.456, 23.243], [5.667, 1.278, 19.711], [9.124, 7.605, 23.664], [5.624, 10.41, 23.596], [5.623, 9.28, 19.993], [2.123, 5.164, 23.618], [5.626, 3.788, 22.15], [3.901, 9.368, 18.016], [4.164, 5.046, 14.673], [3.87, 1.581, 17.91], [0.375, 6.455, 23.242], [1.958, 6.509, 19.306], [3.873, 5.196, 21.664], [0.376, 1.199, 23.232], [9.12, 1.322, 19.897], [3.991, 4.104, 17.937], [0.416, 4.1, 17.915], [0.374, 5.197, 21.662], [5.625, 5.164, 23.617], [7.376, 5.198, 21.663], [2.113, 9.253, 19.928], [0.376, 2.674, 21.853], [9.128, 10.409, 23.597], [2.124, 7.605, 23.662], [1.914, 8.244, 16.16], [3.875, 7.92, 21.847], [0.374, 7.919, 21.845], [9.126, 9.035, 22.129], [9.356, 6.555, 19.048], [9.184, 4.094, 20.011], [2.127, 3.788, 22.149], [9.126, 2.348, 23.671], [7.375, 7.919, 21.846], [7.377, 2.674, 21.854], [0.375, 1.44, 18.132], [7.396, 4.113, 18.14], [0.357, 5.395, 19.586], [5.628, 2.348, 23.671], [2.126, 10.411, 23.597], [2.152, 4.022, 19.957], [9.07, 9.314, 20.023], [3.87, 10.444, 21.644], [5.288, 4.781, 12.72], [5.652, 5.472, 16.29], [3.918, 2.503, 15.093], [2.189, 6.493, 14.637], [9.174, 9.976, 12.553], [7.201, 6.792, 17.783], [8.956, 9.858, 16.045], [5.942, 2.897, 16.262], [7.776, 1.318, 15.722], [1.724, 2.644, 16.262], [3.864, 9.103, 13.144], [8.921, 7.051, 15.654], [0.336, 0.817, 13.806], [0.796, 10.507, 16.012], [6.728, 6.067, 14.346], [5.825, 8.586, 14.171], [8.01, 8.083, 13.4], [7.517, 1.549, 17.994]]}, "notes_on_the_results": {"known_limit": "Where our DFT code holds a lanthanide's 4f shell in the core, it uses pslibrary's PAW files with an added f projector. That projector was set by agreement with VASP, so a repeat in VASP isn't wholly independent. "}, "run_times": ["melt and quench of 2 cells with the learned potential PET-MAD, 64 runs (162 atoms): 2,085 to 5,682 s each on 4 vCPUs (AMD EPYC, Intel Xeon).", "r²SCAN relaxation in our DFT code, 128 runs (162 atoms): 158 to 825 s each on 16 vCPUs (AMD EPYC, Intel Xeon).", "HSE06 single point in our DFT code, 4 runs (162 atoms): 717 to 1,024 s each on 16 vCPUs (Intel Xeon)."]}